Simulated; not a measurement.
{"title": "Selective deposition: H₂ [hydrogen] on what Ru(EtCp)₂ [bis(ethylcyclopentadienyl)ruthenium] leaves on wurtzite CoO(0001) with 5.7 bridging OH per nm² (a model of cobalt's native oxide)", "notation": "A star marks what is bound to the surface. EtCp is ethylcyclopentadienyl. Where an atom is called the face's, it may be the fragment's.", "series": [{"series": "Selective deposition: H₂ [hydrogen] on what Ru(EtCp)₂ [bis(ethylcyclopentadienyl)ruthenium] leaves on each surface", "what_changes": "the surface"}, {"series": "Selective deposition: H₂ [hydrogen] on what each precursor leaves on wurtzite CoO(0001) with 5.7 bridging OH per nm² (a model of cobalt's native oxide)", "what_changes": "the precursor"}, {"series": "Selective deposition: each co-reactant on what Ru(EtCp)₂ [bis(ethylcyclopentadienyl)ruthenium] leaves on wurtzite CoO(0001) with 5.7 bridging OH per nm² (a model of cobalt's native oxide)", "what_changes": "the co-reactant"}], "method": {"slab": "The slab was cut from the bulk crystal, with 3 bilayers, an OH across each pair of top Co, and H on half of its back's O, so that every Co is Co(II) with four bonds. The whole slab was relaxed, and its lowest bilayer then held. An anneal with a learned potential moved half of the OH to other pairs, which r²SCAN+rVV10 found lower. Its moments are opposed, in the lowest collinear order that a search found, and its lattice is kept hexagonal. It carries the product of the fastest first reaction that was found, Ru(EtCp)₂ → C₁₄H₁₇Ru* + H*, by C–H scission, and then H₂O leaves to the gas, taking the face's OH with it. For this record DFT relaxed all but the 40 held atoms of the slab's 150 (Co₄₈RuC₁₄H₃₂O₅₅), in a periodic cell of 12.74 by 12.74 Å at 120° (1.40 nm²) that is 30 Å high.", "dft": "Plane-wave PAW DFT in our DFT code, with a cutoff of 540 eV (around which the plane waves fade out), the Γ point alone, Gaussian smearing of 0.01 eV and a dipole correction. Each gas is one molecule in a box, at the same cutoff. Structures were converged on r²SCAN+rVV10's own forces, to 0.03 eV/Å unless a doubt says otherwise, by our optimiser, in which a learned potential only chooses the next point. Each energy is then a single point with a search for lower electronic states, magnetic ones included. That search keeps the slab's magnetic order. The values in HSE06-D3(BJ), optB88-vdW and rev-vdW-DF2 are such single points on r²SCAN+rVV10's structures, and not those methods' own minima or saddles. ωB97M-V was run only where r²SCAN+rVV10 gives the slab a gap of over 1.2 eV in all the states concerned.", "search_for_poses": "The bound state is the lowest unreacted one that the searches for reactions met, so only places near the reacting sites were tried.", "search_for_reactions": "The sorts of reaction were chosen by rule, from the molecule's groups and the face's sites. Each was searched with the potential PET-MAD (PET-MAD-S 1.6, learned from r²SCAN without spin), with D3(BJ) added, from many docked starts at a few sites of each kind, by climbing from half-made bonds and by driving them. A second search with a learned potential proposed further paths. DFT followed the likeliest paths of the likeliest sorts, going by their tops and by how firmly their products are held. A product is its own path's, and a lower one may lie at another site. A saddle has a negative curvature in DFT, and was followed down on both sides. No barrier was searched for between the gas, the bound state and a path's own start. A lower path, or another reaction altogether, may exist.", "warnings": "The optimiser's points go through the program's interface for dynamics, which can warn of a trajectory's energy whenever the search jumps to an unrelated structure. A real change of electronic state at a given structure shows against its single point, and is then listed as a doubt.", "states": "All of these are r²SCAN+rVV10's, unless a key names another method. An atom's number is its place in the cell, and a bonded neighbour is any atom within about 1.3 times the sum of the covalent radii, which at a saddle can be a mere contact. Energies count from the surface before the step, with any arriving gas far away. An imaginary wavenumber is from DFT's curvature along a direction that the optimiser's model gave, so its size is a lower limit. Atoms' moments are Hirshfeld's. A slab's gap and edges are those of the whole thin slab at its k-points, surface states and underside included, so they aren't the material's own. Where a molecule has no bound empty level, its LUMO is a state of its box. The dipole is the whole cell's, and is positive where its positive end is on top. Lists of vibrations hold the other atoms still, and so can give a smaller imaginary one. Positions are those of the molecule and the atoms that hold it, with the vacuum along +z."}, "known_errors": ["This method's transition states missed our check against measurements: r²SCAN+rVV10 put 18 of 19, mostly of small molecules on silicon and metals, lower against the gas than experiments do, and was off by 0.38 eV on average (76% of their mean size, or 3.7 decades in a rate at 250 °C), and rev-vdW-DF2 by 0.30 eV (59%). A second check judged r²SCAN+rVV10's mean errors by pass marks that we fixed beforehand. Its measurements are mostly of small molecules, and its desorptions mostly of weakly bound ones, near 200 K. The 55 free-energy barriers to desorption from metals were 22% off, mostly too high, which passes, but is no better than guessing one value for all (rev-vdW-DF2 was 30% off, mostly too low, and misses). Without Au and Ag r²SCAN+rVV10's error is 32%, which would miss. The 31 on bare oxides and graphite were 18% off, which passes (rev-vdW-DF2 was 29% off, and misses). The 20 prefactors of desorption were 1.5 decades off, mostly too high, which only just passes, but is no better than guessing one value for all. The 16 free-energy barriers to a first reaction on metals were 26% off, mostly too low, which misses (rev-vdW-DF2 was 26% off, mostly too low, and misses). The 14 free-energy barriers to a layer's decomposition on metals were 51% off, mostly too high, which misses, and is no better than guessing one value for all (rev-vdW-DF2 was 50% off, and misses). The worst was four times too high, in a perfect layer that left its fragments no free site, and 3 more layers gave no value. The 10 chances that a precursor reacts at a collision were 4.2 decades off, too high in 8, which misses, and is no better than guessing one value for all (rev-vdW-DF2 was 4.0 decades off, too high in 8, and misses). About half of those references are our estimates from the dose that saturates a face, whereas the calculation is for its best site. The 12 chances that H₂ or CH₄ reacts at a collision with a metal were 1.6 decades off, too high in 12, which passes (rev-vdW-DF2 was 1.0 decades off, too high in 10, and passes). The 43 full layers' densities were 27% off, which misses. On metals the outcome was right for 42 of 43 molecules that react on heating, and 18 of 27 that leave whole, which misses. Another 5 of its slowest cases hadn't ended. No rate was checked for a precursor of Mo, Ru or Hf, on a native oxide, or for any precursor on a layer.", "In r²SCAN+rVV10, 39 bound states moved by 0.02 eV on average (1% of the binding), and by 0.2 eV at most. The tops of 34 fastest reactions moved by 0.11 eV (11% of the barrier): four were lower by 0.1 to 0.5 eV, and three were higher, the worst by 0.8 and 1.2 eV. Once a slower reaction's top fell by 0.5 eV, which made it the fastest. Both searches share their potentials and their rules for sites, so they can miss the same path.", "Four cases with cobalt's spin, three of them on its oxide, were repeated in VASP as r²SCAN+rVV10 single points. Of their 14 energies, 12 agree within 0.03 eV (by 1% of their mean size, on average). The other two are 0.4 and 1.1 eV higher in VASP (32% and 24%), which kept another spin in the first, and probably another electronic state in the second. Two repeats on the metal didn't finish.", "Outside the rates, energies are electronic ones, extrapolated to no smearing, with no zero-point, thermal or entropy terms and no spin–orbit coupling. They hold for this slab and coverage, and the slab's size wasn't varied for this case.", "The face is one ideal slab, without steps, defects or impurities other than any that its description names, and it carries one such molecule in each cell.", "These are calculated steps on ideal slabs, and no forecast of whether or where a film grows, even where the methods agree. A rule that we built on such steps called 22 of 50 published cases of selective deposition rightly (44%), where always saying “no selectivity” gets 25.", "On the cobalt oxide, rev-vdW-DF2 and optB88-vdW nearly close the slab's gap (to 0.1 and 0.2 eV, against 0.9 in r²SCAN+rVV10 and 2.6 in HSE06-D3(BJ)), so their values there deserve less trust. For two layers' loss by heat they put the products 0.4 to 1.1 eV (18 to 36%) below r²SCAN+rVV10's, where HSE06-D3(BJ) put them 0.3 eV above."], "doubts": ["A real native oxide is disordered, has the metal beneath it, and is closer to Co(OH)₂ and rock-salt CoO, whose Co has six bonds. Wurtzite stands in for those because a rock-salt slab had several orbital states within about 0.1 eV, between which repeated runs differed. No Hubbard U is applied to Co.", "The fragment is taken as given. By r²SCAN+rVV10 at 250 °C and 10 Pa it forms at 10^-2.1 s⁻¹ for each site. That first reaction has doubts of its own."], "binding": {"value": {"quantity": "adsorption energy, which is negative where it binds. With its sign turned it's the barrier to desorption, if none lies in the way of adsorption", "eV": {"r²SCAN+rVV10": -0.11, "HSE06-D3(BJ)": -0.12, "optB88-vdW": -0.13, "rev-vdW-DF2": -0.1}, "agreement": "The slab's 4 methods with dispersion agree on the sign, and span 0.03 eV, or 27% of r²SCAN+rVV10's value."}, "held_by": "no bond or hydrogen bond, going by distances", "shortest_distances_Å": {"its H to the face's H": 2.41}, "states": {"the surface alone": {"bonded_neighbours_Å": {"C125": "H133 1.08, C126 1.43, C124 1.45, Ru119 2.17", "H133": "C125 1.08"}, "bader_charges_e": {"C125": -0.19, "H133": 0.0}, "moments_muB": {"cell": 0.0, "Co87": -2.61, "Co88": 2.61, "Co94": -2.56, "Co96": -2.56}, "gap_eV": {"r²SCAN+rVV10": 0.9, "HSE06-D3(BJ)": 2.49}, "band_edges_from_the_vacuum_eV": {"r²SCAN+rVV10": {"highest_filled": -3.83, "lowest_empty": -2.94}, "HSE06-D3(BJ)": {"highest_filled": -4.79, "lowest_empty": -2.3}}, "dipole_e_Å": -0.45}, "the free molecule": {"bonded_neighbours_Å": {"H151": "H152 0.74", "H152": "H151 0.74"}, "bader_charges_e": {"H151": 0.0, "H152": 0.0}, "homo_lumo_gap_eV": {"r²SCAN+rVV10": 10.91, "HSE06-D3(BJ)": 11.49}}, "the bound molecule": {"bonded_neighbours_Å": {"C125": "H133 1.08, C126 1.43, C124 1.45, Ru119 2.17", "H133": "C125 1.08", "H151": "H152 0.75", "H152": "H151 0.75"}, "bader_charges_e": {"C125": -0.19, "H133": 0.01, "H151": -0.03, "H152": 0.02, "sum over the atoms from the gas": -0.01}, "moments_muB": {"cell": 0.0, "Co87": -2.61, "Co88": 2.61, "Co94": -2.56, "Co96": -2.56}, "gap_eV": {"r²SCAN+rVV10": 0.9, "HSE06-D3(BJ)": 2.51}, "dipole_e_Å": -0.45}}, "vibrations": {"method": "r²SCAN+rVV10, harmonic, with imaginary wavenumbers written as negative", "moving_atoms": "H2", "zero_point_energy_less_the_reactants_eV": 0.05, "wavenumbers_per_cm": [4338, 311, 226, 175, 117, 70]}, "positions_Å": "Ru119 0.61 0.97 16.89; C124 -0.35 1.04 14.87; C125 -0.11 -0.33 15.31; C126 -0.83 -0.60 16.52; H133 0.52 -1.06 14.82; H151 2.10 -2.90 16.07; H152 1.96 -2.22 16.36"}, "reactions": [{"sort": "transfer of its hydrogen to the fragment's EtCp", "equation": "Ru(EtCp)(C₇H₈)* + H₂ → RuH(C₇H₈)* + EtCpH", "reacting_bonds": {"where_the_path's_search_began": "at the grafted Ru, with the molecule's hydrogen going straight to the EtCp", "bonds_to_form": ["H152–C139", "Ru119–H151"], "bonds_to_break": ["H151–H152"], "bonds_free_to_break_or_stay": ["Ru119–C135", "Ru119–C136", "Ru119–C139", "Ru119–C140", "Ru119–C141"]}, "outcome": "Three saddles were found on the path. Another proposed path has a saddle 1.22 eV lower in r²SCAN+rVV10, but was passed over, as its product was poorer or its other stages higher or not found. The product has a lower form, which a learned potential found and DFT relaxed, and the way to it wasn't calculated.", "doubts": ["Some of these results are doubtful; see the notes after them."], "values": [{"quantity": "barrier, from the bound molecule to the highest saddle", "eV": {"r²SCAN+rVV10": 1.62, "HSE06-D3(BJ)": 2.34, "optB88-vdW": 1.35, "rev-vdW-DF2": 1.37}, "agreement": "The slab's 4 methods with dispersion span 0.99 eV, or 61% of r²SCAN+rVV10's value."}, {"quantity": "energy of the highest saddle, from the reactants apart", "eV": {"r²SCAN+rVV10": 1.52, "HSE06-D3(BJ)": 2.23, "optB88-vdW": 1.22, "rev-vdW-DF2": 1.27}, "agreement": "The slab's 4 methods with dispersion agree on the sign, and span 1.01 eV, or 66% of r²SCAN+rVV10's value."}, {"quantity": "reaction energy with all the products on the surface, from the reactants apart", "eV": {"r²SCAN+rVV10": 1.22, "HSE06-D3(BJ)": 1.42, "optB88-vdW": 0.98, "rev-vdW-DF2": 1.01}, "agreement": "The slab's 4 methods with dispersion agree on the sign, and span 0.44 eV, or 36% of r²SCAN+rVV10's value."}, {"quantity": "reaction energy with the by-product in the gas, from the reactants apart", "eV": {"r²SCAN+rVV10": 2.32, "HSE06-D3(BJ)": 2.6, "optB88-vdW": 1.94, "rev-vdW-DF2": 1.77}, "agreement": "The slab's 4 methods with dispersion agree on the sign, and span 0.83 eV, or 36% of r²SCAN+rVV10's value."}, {"quantity": "the same, with the product in its settled form", "eV": {"r²SCAN+rVV10": 1.58, "HSE06-D3(BJ)": 1.89, "optB88-vdW": 1.21, "rev-vdW-DF2": 1.02}, "agreement": "The slab's 4 methods with dispersion agree on the sign, and span 0.87 eV, or 55% of r²SCAN+rVV10's value."}, {"quantity": "desorption energy of the by-product, which includes the surface's relaxation afterwards, with no barrier searched for", "eV": {"r²SCAN+rVV10": 1.09, "HSE06-D3(BJ)": 1.18, "optB88-vdW": 0.96, "rev-vdW-DF2": 0.77}, "agreement": "The slab's 4 methods with dispersion agree on the sign, and span 0.41 eV, or 38% of r²SCAN+rVV10's value."}], "notes": ["Where two minima follow each other on the path, the saddle between them wasn't located. They can differ in conformation or in bonding."], "states": [{"state": "the path's start", "is": "a minimum", "energy_eV": -0.02, "lengths_Å": {"H152–C139": 2.81, "Ru119–H151": 3.87, "H151–H152": 0.79, "Ru119–C135": 2.18, "Ru119–C136": 2.23, "Ru119–C139": 2.21, "Ru119–C140": 2.18, "Ru119–C141": 2.17}, "other_bonds_since_the_reactants": "Co86–H151 and Co86–H152 formed, and Co86–O105 parted"}, {"state": "intermediate 1", "is": "a minimum", "energy_eV": 0.02, "lengths_Å": {"H152–C139": 2.85, "Ru119–H151": 4.02, "H151–H152": 0.79, "Ru119–C135": 2.18, "Ru119–C136": 2.21, "Ru119–C139": 2.2, "Ru119–C140": 2.18, "Ru119–C141": 2.17}, "other_bonds_since_the_reactants": "Co86–H151 and Co86–H152 formed, and Co86–O105, Co87–O107 and Co88–O109 parted"}, {"state": "saddle 1", "is": "a saddle", "energy_eV": 1.52, "lengths_Å": {"H152–C139": 2.76, "Ru119–H151": 2.21, "H151–H152": 1.98, "Ru119–C135": 2.17, "Ru119–C136": 2.29, "Ru119–C139": 2.63, "Ru119–C140": 2.6, "Ru119–C141": 2.25}, "angles_deg": {"H151–H152–C139": 67, "Ru119–C139–H152": 35, "H152–H151–Ru119": 45, "C135–Ru119–H151": 122, "C136–Ru119–H151": 96, "C139–Ru119–H151": 67, "C140–Ru119–H151": 68, "C141–Ru119–H151": 99}, "imaginary_wavenumber_per_cm": 181, "bonded_neighbours_Å": {"Ru119": "H152 1.61, 8 C at 2.15 to 2.33", "C135": "H142 1.08, C136 1.43, C141 1.43, Ru119 2.17", "C136": "C135 1.43, C139 1.45, C137 1.50, Ru119 2.29", "C139": "H148 1.08, C140 1.38, C136 1.45", "C140": "H149 1.08, C139 1.38, C141 1.44", "C141": "H150 1.08, C135 1.43, C140 1.44, Ru119 2.25", "H151": "Co86 1.62", "H152": "Ru119 1.61"}, "bader_charges_e": {"Ru119": 0.77, "C135": -0.11, "C136": -0.09, "C139": -0.05, "C140": -0.06, "C141": -0.14, "H151": -0.36, "H152": -0.09}, "moments_muB": {"cell": 0.0, "Co88": 2.56, "Co93": 2.55, "Co95": 2.55, "Co94": -2.55}, "gap_eV": {"r²SCAN+rVV10": 0.94, "HSE06-D3(BJ)": 2.03}, "dipole_e_Å": -0.09, "other_bonds_since_the_reactants": "Co86–H151 formed, and Co86–O105, Co87–O107 and Co88–O109 parted"}, {"state": "intermediate 2", "is": "a minimum", "energy_eV": 0.82, "lengths_Å": {"H152–C139": 3.08, "Ru119–H151": 1.65, "H151–H152": 1.99, "Ru119–C135": 2.13, "Ru119–C136": 2.46, "Ru119–C139": 3.09, "Ru119–C140": 3.02, "Ru119–C141": 2.28}, "other_bonds_since_the_reactants": "Co86–H151 and Ru119–H152 formed, and Co86–O105, Co87–O107 and Co88–O109 parted"}, {"state": "saddle 2", "is": "a saddle", "energy_eV": 1.48, "lengths_Å": {"H152–C139": 2.8, "Ru119–H151": 1.64, "H151–H152": 1.95, "Ru119–C135": 2.51, "Ru119–C136": 2.46, "Ru119–C139": 2.67, "Ru119–C140": 2.65, "Ru119–C141": 2.51}, "angles_deg": {"H151–H152–C139": 68, "Ru119–C139–H152": 34, "H152–H151–Ru119": 53, "C135–Ru119–H151": 121, "C136–Ru119–H151": 107, "C139–Ru119–H151": 75, "C140–Ru119–H151": 68, "C141–Ru119–H151": 96}, "imaginary_wavenumber_per_cm": 266, "bonded_neighbours_Å": {"Ru119": "H152 1.62, H151 1.64, 8 C at 2.17 to 2.51", "C135": "H142 1.08, C141 1.39, C136 1.43, Ru119 2.51", "C136": "C135 1.43, C139 1.44, C137 1.50, Ru119 2.46", "C139": "H148 1.08, C140 1.38, C136 1.44", "C140": "H149 1.08, C139 1.38, C141 1.46", "C141": "H150 1.08, C135 1.39, C140 1.46, Ru119 2.51", "H151": "Ru119 1.64, Co86 1.74", "H152": "Ru119 1.62"}, "bader_charges_e": {"Ru119": 0.74, "C135": -0.08, "C136": -0.11, "C139": -0.06, "C140": -0.08, "C141": -0.13, "H151": -0.26, "H152": -0.2}, "moments_muB": {"cell": 0.0, "Co88": 2.56, "Co95": 2.55, "Co94": -2.55, "Co93": 2.55}, "gap_eV": {"r²SCAN+rVV10": 0.76, "HSE06-D3(BJ)": 1.9}, "dipole_e_Å": -0.34, "other_bonds_since_the_reactants": "Co86–H151 formed, and Co86–O105, Co87–O107 and Co88–O109 parted"}, {"state": "intermediate 3", "is": "a minimum", "energy_eV": 0.57, "lengths_Å": {"H152–C139": 2.55, "Ru119–H151": 1.63, "H151–H152": 2.04, "Ru119–C135": 2.98, "Ru119–C136": 2.37, "Ru119–C139": 2.14, "Ru119–C140": 2.28, "Ru119–C141": 2.94}, "other_bonds_since_the_reactants": "Co86–H151 and Ru119–H152 formed, and Co86–O105, Co87–O107 and Co88–O109 parted"}, {"state": "intermediate 4", "is": "a minimum", "energy_eV": 1.11, "lengths_Å": {"H152–C139": 2.31, "Ru119–H151": 1.7, "H151–H152": 2.43, "Ru119–C135": 3.53, "Ru119–C136": 3.07, "Ru119–C139": 2.24, "Ru119–C140": 2.3, "Ru119–C141": 3.17}, "other_bonds_since_the_reactants": "Co85–H152, Co86–H151 and Ru119–H152 formed, and Co86–O105 parted"}, {"state": "saddle 3", "is": "a saddle", "energy_eV": 1.48, "lengths_Å": {"H152–C139": 1.42, "Ru119–H151": 1.71, "H151–H152": 2.43, "Ru119–C135": 3.6, "Ru119–C136": 3.22, "Ru119–C139": 2.29, "Ru119–C140": 2.21, "Ru119–C141": 3.14}, "angles_deg": {"H151–H152–C139": 87, "Ru119–C139–H152": 48, "H152–H151–Ru119": 45, "C135–Ru119–H151": 116, "C136–Ru119–H151": 110, "C139–Ru119–H151": 86, "C140–Ru119–H151": 79, "C141–Ru119–H151": 103}, "imaginary_wavenumber_per_cm": 566, "bonded_neighbours_Å": {"Ru119": "H152 1.71, H151 1.71, C140 2.21, C125 2.21, C126 2.22, C120 2.23, C124 2.24, C121 2.26, C139 2.29", "C135": "H142 1.08, C136 1.39, C141 1.40", "C136": "C135 1.39, C139 1.49, C137 1.49", "C139": "H148 1.09, C140 1.46, C136 1.49, Ru119 2.29", "C140": "H149 1.08, C141 1.44, C139 1.46, Ru119 2.21", "C141": "H150 1.08, C135 1.40, C140 1.44", "H151": "Ru119 1.71, Co86 1.72", "H152": "Ru119 1.71"}, "bader_charges_e": {"Ru119": 0.57, "C135": -0.04, "C136": -0.03, "C139": -0.1, "C140": -0.11, "C141": -0.03, "H151": -0.38, "H152": -0.11}, "moments_muB": {"cell": 0.0, "Co81": 2.61, "Co87": -2.6, "Co88": 2.6, "Co93": 2.55}, "gap_eV": {"r²SCAN+rVV10": 0.19, "HSE06-D3(BJ)": 1.13}, "dipole_e_Å": -0.31, "other_bonds_since_the_reactants": "Co86–H151 formed, and Co86–O105 parted"}, {"state": "the path's end", "is": "a minimum", "energy_eV": 1.22, "lengths_Å": {"H152–C139": 1.17, "Ru119–H151": 1.74, "H151–H152": 2.52, "Ru119–C135": 3.8, "Ru119–C136": 3.43, "Ru119–C139": 2.42, "Ru119–C140": 2.27, "Ru119–C141": 3.25}, "bonded_neighbours_Å": {"Ru119": "H151 1.74, H152 1.89, C120 2.13, C125 2.15, C126 2.17, C121 2.18, C124 2.21, C140 2.27, C139 2.42", "C135": "H142 1.08, C136 1.37, C141 1.43", "C136": "C135 1.37, C137 1.49, C139 1.49", "C139": "H148 1.10, H152 1.17, C136 1.49, C140 1.50, Ru119 2.42", "C140": "H149 1.09, C141 1.38, C139 1.50, Ru119 2.27", "C141": "H150 1.08, C140 1.38, C135 1.43", "H151": "Co86 1.70, Ru119 1.74", "H152": "C139 1.17, Ru119 1.89"}, "bader_charges_e": {"Ru119": 0.58, "C135": -0.04, "C136": -0.02, "C139": -0.07, "C140": -0.14, "C141": -0.03, "H151": -0.41, "H152": -0.01}, "moments_muB": {"cell": 0.0, "Co88": 2.56, "Co93": 2.55, "Co94": -2.55, "Co85": -2.55}, "gap_eV": {"r²SCAN+rVV10": 0.77, "HSE06-D3(BJ)": 2.06}, "dipole_e_Å": -0.32, "other_bonds_since_the_reactants": "Co86–H151 and Ru119–H152 formed, and Co86–O105, Co87–O107 and Co88–O109 parted"}, {"state": "the surface after the step", "is": "a minimum", "lengths_Å": {"Ru119–H151": 1.79}, "bonded_neighbours_Å": {"Ru119": "H151 1.79, C124 2.08, C125 2.13, C126 2.13, C120 2.14, C121 2.17, O109 2.19", "H151": "Co86 1.78, Ru119 1.79"}, "bader_charges_e": {"Ru119": 0.6, "H151": -0.42}, "moments_muB": {"cell": 0.0, "Co95": 2.56, "Co94": -2.56, "Co88": 2.55, "Co93": 2.55}, "gap_eV": {"r²SCAN+rVV10": 0.92, "HSE06-D3(BJ)": 2.36}, "band_edges_from_the_vacuum_eV": {"r²SCAN+rVV10": {"highest_filled": -3.9, "lowest_empty": -2.97}, "HSE06-D3(BJ)": {"highest_filled": -4.74, "lowest_empty": -2.38}}, "dipole_e_Å": -0.5, "other_bonds_since_the_reactants": "Co86–H151 and O109–Ru119 formed, and Co86–O105, Co87–O107 and Co88–O109 parted"}, {"state": "the leaving gas", "is": "a molecule of C₇H₁₀", "lengths_Å": {"H152–C139": 1.1}, "bonded_neighbours_Å": {"C135": "H142 1.08, C136 1.35, C141 1.46", "C136": "C135 1.35, C137 1.49, C139 1.50", "C139": "H152 1.10, H148 1.10, C140 1.50, C136 1.50", "C140": "H149 1.08, C141 1.35, C139 1.50", "C141": "H150 1.08, C140 1.35, C135 1.46", "H152": "C139 1.10"}, "bader_charges_e": {"C135": -0.05, "C136": -0.04, "C139": 0.01, "C140": -0.05, "C141": -0.04, "H152": 0.02}, "homo_lumo_gap_eV": {"r²SCAN+rVV10": 3.97, "HSE06-D3(BJ)": 4.78}}, {"state": "the settled product", "bonded_neighbours_Å": {"Ru119": "H151 1.76, C120 2.13, C124 2.15, C125 2.15, C126 2.16, C121 2.17, O109 2.13", "H151": "Co86 1.72, Ru119 1.76"}, "bader_charges_e": {"Ru119": 0.59, "H151": -0.4}, "moments_muB": {"cell": 0.0, "Co94": -2.57, "Co90": 2.56, "Co93": 2.56, "Co96": -2.56}, "gap_eV": {"r²SCAN+rVV10": 0.87, "HSE06-D3(BJ)": 2.49}, "dipole_e_Å": -0.61}], "vibrations_at_its_top": {"method": "r²SCAN+rVV10, harmonic, with imaginary wavenumbers written as negative", "moving_atoms": "C7H11Ru", "zero_point_energy_less_the_reactants_eV": 0.05, "wavenumbers_per_cm": [3226, 3216, 3204, 3198, 3098, 3087, 3017, 3003, 2971, 1870, 1504, 1494, 1489, 1458, 1441, 1391, 1389, 1371, 1368, 1331, 1276, 1249, 1211, 1086, 1073, 1066, 1049, 1030, 988, 912, 894, 890, 841, 831, 788, 775, 744, 734, 660, 642, 603, 547, 424, 384, 363, 310, 268, 258, 228, 192, 147, 132, 98, 92, 52, 38, -177]}, "positions_Å": {"saddle 1": "Co86 1.64 4.47 12.97; Ru119 1.48 3.08 16.28; C135 2.96 3.30 17.85; C136 3.73 3.30 16.65; C137 4.75 2.29 16.23; C138 4.57 0.91 16.84; C139 3.60 4.62 16.07; C140 2.67 5.34 16.79; C141 2.20 4.51 17.87; H142 2.95 2.53 18.61; H143 4.74 2.21 15.13; H144 5.74 2.68 16.48; H145 3.56 0.53 16.65; H146 4.72 0.93 17.92; H147 5.29 0.20 16.42; H148 4.06 4.93 15.14; H149 2.28 6.31 16.53; H150 1.53 4.82 18.65; H151 1.38 4.47 14.57; H152 2.09 2.65 14.86", "the surface after the step": "Co86 1.66 4.27 12.94; O109 2.68 0.37 14.19; Ru119 1.42 1.90 15.12; C120 0.41 2.07 17.00; C121 -0.49 2.49 15.97; C124 -0.60 1.44 14.97; C125 0.09 0.30 15.56; C126 0.76 0.70 16.75; H151 1.81 3.56 14.57"}, "notes_on_the_results": {"doubts": ["Its rate has the by-product leave before the product takes its settled form. If the two go together, the reaction may last more readily than its rate says, by up to 2.1 decades in r²SCAN+rVV10 at 250 °C.", "Intermediate 4 lies 0.54 eV above intermediate 3. No path up to it was converged, so a higher saddle may lie there.", "By the surface after the step, Co87–O107 parted too. The energies include that.", "Another proposed path, which might be lower, came to nothing in DFT. It reacted in another way first.", "The total spin changes between intermediate 3 and intermediate 4. The crossing between the spin states wasn't calculated, and may lie higher or slow the step.", "The total spin changes between intermediate 4 and saddle 3. The crossing between the spin states wasn't calculated, and may lie higher or slow the step."]}}], "rates": {"about": "Rates are by transition-state theory, from each named method's energies on r²SCAN+rVV10's structures, with a value for each temperature. The spread is the range of the methods' logarithms. rev-vdW-DF2 and optB88-vdW are close kin, so their agreement shows little. Gases are ideal, with their translation, rigid rotation, symmetry number and spin. Calculated vibrations are r²SCAN+rVV10's harmonic ones, of the whole molecule and of the surface's light atoms that it engages. A small imaginary one counts as real, and any under 50 cm⁻¹ is raised to that. Every site is taken to cover 0.2 nm², to match the calculated one, to ignore its neighbours and to trap each molecule that strikes it while it's empty. Desorption follows from that by detailed balance. “At once” marks a constant over kT/h, about 10¹³ s⁻¹, where this theory fails and no spread is given. A reaction's rate is how fast an unreacted site is converted for good, if that were its only reaction. A product can fall back until its by-product leaves, or until a further step uses it up, which is assumed to take a second. Only the time that a site spends unreacted is counted, so a rate can exceed that step's. The rate includes the wait for a molecule, so it can't exceed the collisions, and methods that all reach that limit may still differ on the barrier. Tunnelling, other conformers and a weakly bound molecule's free gliding are left out, so the spread isn't the whole error. These are single steps on an ideal face, and not rates of growth.", "celsius": [150, 250, 350, 450], "gas_pressure_Pa": 10, "log10_collisions_with_a_site_per_second": [5.3, 5.2, 5.2, 5.1], "the_whole_molecule": {"vibrations": "calculated", "entropy_of_adsorption_J_per_mol_K_at_250_C_and_1_bar": -70, "desorption": {"log10_prefactor_per_second_at_250_C": 12.7, "arrhenius_activation_energy_eV_at_250_C": {"r²SCAN+rVV10": 0.02, "rev-vdW-DF2": 0.01, "optB88-vdW": 0.04, "HSE06-D3(BJ)": 0.03}, "log10_rate_constant_per_second": {"r²SCAN+rVV10": [12.5, 12.5, 12.5, 12.5], "rev-vdW-DF2": [12.6, 12.6, 12.6, 12.6], "optB88-vdW": [12.2, 12.3, 12.4, 12.4], "HSE06-D3(BJ)": [12.3, 12.4, 12.4, 12.4], "spread": [0.4, 0.3, 0.2, 0.2]}}, "log10_share_of_sites_taken_if_it_did_not_react": {"r²SCAN+rVV10": [-7.2, -7.3, -7.3, -7.4], "rev-vdW-DF2": [-7.3, -7.4, -7.4, -7.4], "optB88-vdW": [-7.0, -7.1, -7.2, -7.2], "HSE06-D3(BJ)": [-7.1, -7.2, -7.3, -7.3], "spread": [0.3, 0.3, 0.2, 0.2]}}, "reactions": [{"equation": "Ru(EtCp)(C₇H₈)* + H₂ → RuH(C₇H₈)* + EtCpH", "vibrations": "calculated", "over_its_transition_state_from_the_bound_molecule": {"log10_prefactor_per_second_at_250_C": 10.3, "arrhenius_activation_energy_eV_at_250_C": {"r²SCAN+rVV10": 1.55, "rev-vdW-DF2": 1.3, "optB88-vdW": 1.28, "HSE06-D3(BJ)": 2.28}, "log10_rate_constant_per_second": {"r²SCAN+rVV10": [-8.2, -4.7, -2.3, -0.5], "rev-vdW-DF2": [-5.1, -2.2, -0.2, 1.3], "optB88-vdW": [-4.9, -2.0, 0.0, 1.4], "HSE06-D3(BJ)": [-16.8, -11.6, -8.1, -5.6], "spread": [11.9, 9.6, 8.1, 7.0]}}, "log10_reverse_rate_constant_per_second": {"r²SCAN+rVV10": [9.4, 9.9, 10.2, 10.5], "rev-vdW-DF2": [9.8, 10.2, 10.5, 10.7], "optB88-vdW": [9.9, 10.3, 10.6, 10.8], "HSE06-D3(BJ)": [3.3, 4.9, 6.1, 6.9], "spread": [6.6, 5.4, 4.5, 3.9]}, "desorption_of_its_by_product": {"log10_prefactor_per_second_at_250_C": 17.6, "arrhenius_activation_energy_eV_at_250_C": {"r²SCAN+rVV10": 1.02, "rev-vdW-DF2": 0.69, "optB88-vdW": 0.89, "HSE06-D3(BJ)": 1.11}, "log10_rate_constant_per_second": {"r²SCAN+rVV10": [5.4, 7.7, 9.3, 10.4], "rev-vdW-DF2": [9.3, 10.9, 12.0, 12.7], "optB88-vdW": [6.9, 9.0, 10.4, 11.3], "HSE06-D3(BJ)": [4.3, 6.9, 8.6, 9.8], "spread": [5.0, 4.0, 3.4, 2.9]}}, "log10_chance_that_a_colliding_molecule_reacts_before_it_leaves": {"r²SCAN+rVV10": [-24.6, -19.3, -15.7, -13.4], "rev-vdW-DF2": [-18.3, -14.8, -12.8, -11.3], "optB88-vdW": [-20.1, -15.7, -12.8, -11.1], "HSE06-D3(BJ)": [-29.1, -24.0, -20.5, -18.0], "spread": [10.8, 9.2, 7.7, 6.9]}, "log10_rate_per_site_per_second": {"r²SCAN+rVV10": [-19.4, -14.1, -10.6, -8.2], "rev-vdW-DF2": [-13.0, -9.6, -7.6, -6.2], "optB88-vdW": [-14.9, -10.5, -7.7, -6.0], "HSE06-D3(BJ)": [-23.9, -18.8, -15.3, -12.8], "spread": [10.9, 9.2, 7.7, 6.8]}}]}, "run_times": ["r²SCAN+rVV10 relaxation in our DFT code, with the learned potential PET-MAD, given Zn for Co, choosing the steps, 7 runs (135 to 152 atoms): 828 to 2,940 s each on 16 vCPUs (AMD EPYC, Intel Xeon).", "r²SCAN+rVV10 single point in our DFT code, with a search for lower electronic states, 16 runs (135 to 152 atoms): 319 to 1,965 s each on 16 vCPUs (AMD EPYC, Intel Xeon).", "r²SCAN+rVV10 relaxation of a molecule in our DFT code, with the learned potential PET-MAD choosing the steps, 2 runs (2 to 17 atoms): 13 to 45 s each on 8 vCPUs (AMD EPYC).", "r²SCAN+rVV10 single point of a molecule in our DFT code, with a search for lower electronic states, 2 runs (2 to 17 atoms): 18 to 70 s each on 8 vCPUs (AMD EPYC).", "search for the step's paths with the learned potential PET-MAD and D3(BJ) (152 atoms): 7,538 s on 32 vCPUs (Intel Xeon).", "first guesses at the step's saddles with the learned potential PET-MAD and D3(BJ) (152 atoms): 462 s on 16 vCPUs (Intel Xeon).", "searches for saddles and their ends with a learned potential, and not DFT, 3 runs (152 atoms): 7 to 439 s each on one shared H100.", "turning groups about their bonds, with no energies: 3 s on 4 vCPUs (Intel Xeon).", "checks of the proposed structures with the learned potential PET-MAD and D3(BJ) (152 atoms): 4,647 s on 8 vCPUs (AMD EPYC).", "r²SCAN+rVV10 search for saddles and their ends in our DFT code, with the learned potential PET-MAD, given Zn for Co, choosing the steps, 4 runs (152 atoms): 21,932 to 41,456 s each on 16 vCPUs (AMD EPYC, Intel Xeon).", "anneals by molecular dynamics, and relaxations with a learned potential, and not DFT (135 atoms): 65 s on one shared H100.", "rev-vdW-DF2 single point in our DFT code, with a search for lower electronic states, 2 runs (135 to 150 atoms): 625 to 699 s each on 16 vCPUs (Intel Xeon).", "optB88-vdW single point in our DFT code, with a search for lower electronic states, 2 runs (135 to 150 atoms): 502 to 1,024 s each on 16 vCPUs (Intel Xeon).", "HSE06-D3(BJ) single point in our DFT code, with a search for lower electronic states, 2 runs (135 to 150 atoms): 2,696 to 3,606 s each on 16 vCPUs (Intel Xeon).", "rev-vdW-DF2 single point of a molecule in our DFT code, with a search for lower electronic states, 2 runs (2 to 17 atoms): 10 to 25 s each on 8 vCPUs (AMD EPYC).", "optB88-vdW single point of a molecule in our DFT code, with a search for lower electronic states, 2 runs (2 to 17 atoms): 10 to 25 s each on 8 vCPUs (AMD EPYC).", "HSE06-D3(BJ) single point of a molecule in our DFT code, with a search for lower electronic states, 2 runs (2 to 17 atoms): 9 to 37 s each on 8 vCPUs (AMD EPYC).", "rev-vdW-DF2 single points on 6 structures in our DFT code, with a search for lower electronic states (152 atoms): 1,072 s on 16 vCPUs (AMD EPYC).", "optB88-vdW single points on 6 structures in our DFT code, with a search for lower electronic states (152 atoms): 1,742 s on 16 vCPUs (Intel Xeon).", "HSE06-D3(BJ) single points on 6 structures in our DFT code, with a search for lower electronic states (152 atoms): 32,732 s on 16 vCPUs (Intel Xeon).", "r²SCAN+rVV10 force constants by finite differences in our DFT code, 18 runs (135 to 152 atoms): 883 to 4,271 s each on 16 vCPUs (AMD EPYC, Intel Xeon).", "r²SCAN+rVV10 force constants by finite differences in our DFT code, 2 runs (2 to 17 atoms): 25 to 528 s each on 8 vCPUs (AMD EPYC)."]}